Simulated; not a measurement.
{"formula": "LaC2", "space_group": "I4/mmm", "property": "relaxed structure and ground state", "method": {"name": "HSEsol", "program": "dft", "in_general": "The crystal is relaxed with density functional theory in a plane-wave PAW code, using HSEsol, a hybrid of PBEsol with a quarter of exact exchange at short range, with spin. DFT starts from a learned potential's guess (PET-MAD or PET-OMat) where that lies near the starting structure, and from the starting structure too where the guess goes far. A few collinear magnetic orders are tried wherever a moment survives, and the relaxation keeps the starting symmetry unless such an order lowers it. All this is at 0 K, for perfectly ordered crystals, without zero-point energy, spin–orbit coupling, a Hubbard U or long-range dispersion forces. Here r²SCAN relaxes each crystal first and searches its magnetic orders. HSEsol then relaxes it again on a coarser k-mesh, and its energy is corrected to the usual mesh by the change that r²SCAN shows between the two. In HSE06, where we tested it, that leaves an error of about 2 meV per atom in an insulator, and up to 20 in a metal. Where both functionals give a crystal no moments and a gap of over 0.15 eV, and r²SCAN shows that the coarser mesh displaces its structure, that is corrected in the same way.", "caveats": ["HSEsol keeps HSE06's screening length, which HSE06's authors chose partly by its agreement with 13 solids' measured band gaps."]}, "notes": ["HSEsol began from r²SCAN's result, and ran on a coarser k-mesh. Its energy is corrected to the usual mesh by the change that r²SCAN shows between the two, which in a metal leaves it uncertain by 5 to 20 meV per atom."], "values": {"volume_Å3_per_atom": 16.56, "density_g_per_cm3": 5.45, "formation_energy_eV_per_atom": -0.197, "band_gap_eV": 0.0, "magnetic_order": "none"}, "structure": {"cell": {"a": 3.903, "c": 6.52}, "sites": [["La", "2a", 0, 0, 0], ["C", "4e", 0, 0, 0.4017]], "relaxed_in": "HSEsol", "starting_structure": "a measured one from the Crystallography Open Database", "before_relaxation": {"space_group": "I4/mmm", "cell": {"a": 3.934, "c": 6.572}, "sites": [["La", "2a", 0, 0, 0], ["C", "4e", 0, 0, 0.403]]}}, "measured": ["Measured at an unlisted temperature: a = 3.934 Å and c = 6.572 Å (Atoji et al., Journal of the American Chemical Society 80, 1804, 1958; COD 4124622). The relaxed volume is 2.4% smaller. In the measured cell, the relaxed fractional coordinates put every atom within 0.01 Å of its measured place."], "notes_on_the_results": {"notes": ["Relaxed LaC₂: space group I4/mmm, 3 atoms in the primitive cell, 16.56 Å³ per atom, 5.45 g/cm³", "Neighbours: La has 10 C (2 at 2.62 and 8 at 2.83 Å) and 4 La at 3.90 Å. C has 1 C at 1.28 Å and 5 La (1 at 2.62 and 4 at 2.83 Å).", "Formation energy: −0.197 eV per atom, from double hcp La (space group P6_3/mmc) and graphite (space group P6_3/mmc).", "Magnetism: no moments. No lower state with moments came from a search in r²SCAN.", "r²SCAN had relaxed the crystal to 17.13 Å³ per atom.", "Band gap (HSEsol): none, so it is a metal."]}, "run_times": {"this_calculation": ["r²SCAN single point, 6 runs (3 atoms): from 2 s (600 k-points, light settings) to 6 s (4,500 k-points) on 4 vCPUs, summing to 24 s.", "r²SCAN relaxation (3 atoms, 800 k-points, 5 steps): 6 s on 4 vCPUs (Intel Xeon).", "r²SCAN relaxation (3 atoms, 4,000 k-points, 4 steps): 9 s on 16 vCPUs (Intel Xeon).", "HSEsol relaxation (3 atoms, 432 k-points, 5 steps): 2.5 min on 16 vCPUs (Intel Xeon).", "Together these used 45 vCPU-minutes."]}}